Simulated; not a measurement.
{"formula": "AgCuIn2Te2Se2", "space_group": "C2", "property": "surface energy and band edges", "of": {"face": "(1 1 0)", "terminations": ["Te, with In at 0.84 Å beneath it as cut", "Ag, with Se at 0.82 Å beneath it as cut"]}, "method": {"name": "r²SCAN+rVV10 on a slab, with HSE06 for the band edges that are marked so", "program": "dft", "known_error": "In our tests on ten faces, ionisation energies were on average 0.4 eV off in HSE06 and 0.8 in r²SCAN, and up to 1.1 and 1.7 too low (MgO), and seven faces' affinities 0.3 and 0.4 eV off on average, and up to 0.9 and 1.2; the surface energy is untested."}, "notes": ["The cut breaks 2.4 Ag–Se (2.64 Å), 2.4 Ag–Te (2.77 Å), 2.4 Cu–Te (2.57 Å) and 2.4 In–Se (2.65 Å) bonds per nm², for the two new faces together.", "The slab's two sides differ, so its energy and stress are their means, and any pair of numbers is in the order of the terminations.", "The slab is bare and stoichiometric. A learned potential (PET-OMat) chose its cut and starting positions, from which r²SCAN+rVV10 relaxed it, with its middle held. A reconstruction may have been missed.", "The remaining notes are on the crystal's structure and ground state.", "The ground state's two gaps alone don't show whether spin–orbit coupling has inverted the bands.", "r²SCAN+rVV10 puts Cu's and Ag's filled d levels too high, so such a compound's gap is typically 0.6 to 1.1 eV too narrow, and can close.", "With spin–orbit coupling a gap in r²SCAN+rVV10 is usually too narrow, unless the bands are inverted, so it needn't be nearer the real one than the gap without."], "caution": "Some of these results are doubtful; see the notes after them.", "structure": {"cell": {"a": 8.601, "b": 12.203, "c": 6.131, "beta": 134.63}, "sites": [["Ag", "2a", 0, 0, 0], ["Cu", "2b", 0, 0.2774, 0.5], ["In", "2a", 0, 0.5085, 0], ["In", "2b", 0, 0.7693, 0.5], ["Te", "4c", 0.2244, 0.1469, 0.961], ["Se", "4c", 0.2337, 0.384, 0.4908]], "relaxed_in": "r²SCAN+rVV10", "starting_structure": "a calculated one from the Materials Project", "slab": {"atoms": 32, "thickness_A": 21.9, "surface_cell": {"a": 6.13, "b": 7.46, "gamma": 66.1}}}, "values": {"mean_surface_energy_J_per_m2": 0.46, "ionisation_energy_eV": [5.07, 5.07], "electron_affinity_eV": [4.84, 4.84], "ionisation_energy_hse06_eV": [5.42, 5.4], "electron_affinity_hse06_eV": [4.64, 4.62], "mean_tensile_surface_stress_averaged_over_directions_N_per_m": 0.0, "outer_atoms_move_out_from_slab_middle_A": [{"Te": -0.04}, {"Ag": -1.12}]}, "ground_state": {"method": "r²SCAN+rVV10", "program": "dft", "energy_above_hull_meV_per_atom": 26, "magnetic_order": "none"}, "notes_on_the_results": {"notes": ["Relaxing moves Ag atoms by up to 1.3 Å, so the values are of a face that has rearranged, and may no longer end as it was cut.", "The values leave out spin–orbit coupling, which takes the crystal's gap from 0.23 to 0.11 eV, and can move both band edges. If it inverts the bands, the real face may have states that cross the gap.", "Another cut of this face gives 0.47 J/m², as the mean of its two sides."]}, "run_times": {"this_property": ["The learned potential PET-OMat, first guess at the structure, which DFT may not use (8 atoms): 6 s on 4 vCPUs (Intel Xeon).", "The learned potential PET-OMat, screening and relaxations of candidate slabs, 3 runs (at most 128 atoms): from 57 s (1 face) to 4.2 min (14 faces) on 16 vCPUs, summing to 6.1 min.", "r²SCAN+rVV10 single point, 12 runs (cell with vacuum): from 18 s (24 atoms, 9 k-points) to 91 s (40 atoms, 16 k-points) on 16 vCPUs (AMD EPYC), summing to 9.1 min.", "r²SCAN+rVV10 single point, 9 runs: from 39 s (8 atoms, 140 k-points) to 3.5 min (32 atoms, 20 k-points, cell with vacuum) on 4 vCPUs, summing to 15 min.", "r²SCAN+rVV10 relaxation in a fixed cell, 9 runs (cell with vacuum): from 37 s (24 atoms, 12 k-points, 5 steps) to 83 s (40 atoms, 9 k-points, 7 steps) on 16 vCPUs (AMD EPYC), summing to 8.6 min.", "r²SCAN+rVV10 single point with band energies, 4 runs (bands at 20 k-points, cell with vacuum): from 75 s (32 atoms, 20 k-points) to 2.0 min (40 atoms, 16 k-points) on 16 vCPUs (AMD EPYC), summing to 5.8 min.", "r²SCAN+rVV10 single point with band energies (8 atoms, 75 k-points, bands at 1 k-point): 18 s on 4 vCPUs (Intel Xeon 6975P-C).", "HSE06 single point with band energies, 2 runs (8 atoms, 75 k-points): 31 s (bands at 2 k-points) and 47 s (bands at 5 k-points) on 16 vCPUs (AMD EPYC).", "HSE06 single point, 5 runs: from 67 s (8 atoms, 75 k-points) to 17 min (24 atoms, 9 k-points, cell with vacuum) on 16 vCPUs (AMD EPYC), summing to 59 min.", "Together these used 25 vCPU-hours.", "These runs were for 5 cuts of its faces together."]}}